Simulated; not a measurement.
{"series": "Loss of Cl from VClₙ as a radical, in the gas", "what_changes": "the number of ligands, n", "about": "These values are gathered from the members' own records, and the series may have further members that aren't given here. A pair of members is compared in the methods that have both. The methods disagree on it if two put it in opposite orders, each by more than any stated margin, and it's otherwise too close to tell if one is within that margin. Signs are counted likewise. A percentage is null where the mean size is within the margin. Agreement between methods doesn't show that they're right.", "quantities": [{"quantity": "the reaction's enthalpy at 298 K, in kJ/mol", "methods_and_checks": ["Single points, in Gaussian bases, on PBE0-D3(BJ) structures, with shared vibrational and spin–orbit terms. CCSD(T) is in a triple-zeta basis, with MP2's correction to quadruple zeta. A member may never have been made. The check that follows covers only the members that are marked as within it. On 30 measured transition metals' bond enthalpies (nearly all to F, Cl or methyl, and none of them to Zr or Hf), ωB97M-V is off by a mean of 18 kJ/mol (4.8%), and passes the marks that were set beforehand."], "members": [{"member": "VCl4", "note": "It's within the check. The DFT code warned of VCl3 in CCSD(T) (reference not lowest), so that method's value is less sure.", "ωB97M-V": 275.8, "PBE0-D3(BJ)": 293.9, "r²SCAN-D4": 336.9, "ωB97M(2)": 316.3, "CCSD(T)": 297.5}, {"member": "VCl2", "note": "It's within the check. The DFT code warned of VCl2 in CCSD(T) (reference not lowest), so that method's value is less sure. CCSD(T) is unsure for VCl, whose T1 diagnostic is 0.054.", "ωB97M-V": 459.0, "PBE0-D3(BJ)": 455.8, "r²SCAN-D4": 460.0, "ωB97M(2)": 469.9, "CCSD(T)": 477.4}, {"member": "VCl", "note": "It's within the check. The methods disagree on the spin of V: the sextet is lower in PBE0-D3(BJ) and r²SCAN-D4. Every value is for the quartet. CCSD(T) is unsure for VCl, whose T1 diagnostic is 0.054.", "ωB97M-V": 418.7, "PBE0-D3(BJ)": 457.5, "r²SCAN-D4": 481.0, "ωB97M(2)": 413.8, "CCSD(T)": 402.0}], "agreement": {"margin": 4.0, "all methods": {"on_each_member's_sign": {"agree": 3, "disagree": 0}, "on_each_pair's_order": {"agree": 2, "disagree": 1}}, "PBE0-D3(BJ) against ωB97M-V": {"on_each_member's_sign": {"agree": 3, "disagree": 0}, "on_each_pair's_order": {"agree": 2, "disagree": 0, "too_close_to_tell": 1}, "mean_difference": 17.9, "mean_absolute_difference_as_percent_of_the_mean_size": 5.2, "mean_absolute_difference_in_changes_between_members_as_percent_of_their_mean_size": 22.9}, "r²SCAN-D4 against ωB97M-V": {"on_each_member's_sign": {"agree": 3, "disagree": 0}, "on_each_pair's_order": {"agree": 2, "disagree": 1}, "mean_difference": 41.5, "mean_absolute_difference_as_percent_of_the_mean_size": 10.8, "mean_absolute_difference_in_changes_between_members_as_percent_of_their_mean_size": 33.5}, "ωB97M(2) against ωB97M-V": {"on_each_member's_sign": {"agree": 3, "disagree": 0}, "on_each_pair's_order": {"agree": 3, "disagree": 0}, "mean_difference": 15.5, "mean_absolute_difference_as_percent_of_the_mean_size": 4.9, "mean_absolute_difference_in_changes_between_members_as_percent_of_their_mean_size": 24.8}, "CCSD(T) against ωB97M-V": {"on_each_member's_sign": {"agree": 3, "disagree": 0}, "on_each_pair's_order": {"agree": 3, "disagree": 0}, "mean_difference": 7.8, "mean_absolute_difference_as_percent_of_the_mean_size": 4.9, "mean_absolute_difference_in_changes_between_members_as_percent_of_their_mean_size": 21.0}}}, {"quantity": "the length of the bond that breaks, in Å", "methods_and_checks": ["Relaxed in PBE0-D3(BJ), in the DFT code. On 33 measured gas-phase bond lengths, PBE0-D3(BJ) is off by a mean of 0.009 Å (0.5%), and passes the marks that were set beforehand."], "members": [{"member": "VCl4", "PBE0-D3(BJ)": 2.125}, {"member": "VCl2", "PBE0-D3(BJ)": 2.19}, {"member": "VCl", "PBE0-D3(BJ)": 2.205}]}]}